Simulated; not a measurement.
{"material": "amorphous As₃₇Se₃₄Te₂₉", "nominal_atomic_percent": {"As": 37.0, "Se": 34.0, "Te": 29.0}, "how_its_cells_were_made": "A learned potential (a NEP) cooled 6 melts of about 100 atoms (starting temperature 1200 K) at 0.7 K/ps, under 0.3 GPa, and another, PET-MAD, annealed them. VASP, in r²SCAN+rVV10 without spin, then relaxed each glass's atoms and volume at 0 K. The melts were cooled under a load, which was chosen to bring six trial glasses near their measured densities. So fast a quench leaves more disorder than a real glass has, and the composition may really crystallise or unmix.", "cell": "Number 5 of 6. One cell's values scatter about the glass's.", "atoms_in_the_cell": {"As": 36, "Se": 33, "Te": 28}, "structure": {"method": "A learned potential's quench, last relaxed in r²SCAN+rVV10 by our DFT code.", "cubic_cell_side_angstrom": 14.501, "positions_angstrom": {"As": [[12.09, 10.31, 3.27], [11.6, 13.85, 4.05], [1.01, 14.2, 10.12], [13.27, 1.86, 11.38], [10.02, 3.68, 8.29], [6.13, 10.7, 7.55], [11.73, 8.37, 12.7], [3.64, 0.1, 7.72], [14.29, 6.52, 2.28], [11.58, 0.33, 12.38], [11.74, 11.52, 6.95], [12.89, 5.4, 10.14], [2.72, 6.26, 6.66], [9.46, 1.66, 5.32], [3.37, 2.78, 0.66], [8.83, 6.37, 13.41], [0.43, 0.66, 4.63], [7.45, 6.75, 8.71], [6.51, 9.11, 0.19], [9.81, 0.46, 10.62], [4.36, 7.88, 9.12], [13.7, 10.04, 6.81], [8.44, 9.8, 7.53], [8.86, 9.44, 0.95], [0.82, 8.08, 9.76], [2.96, 4.67, 3.71], [0.52, 10.09, 12.74], [9.88, 12.45, 10.7], [3.43, 10.49, 14.32], [3.74, 14.18, 4.13], [7.65, 1.97, 2.09], [8.49, 12.69, 12.81], [0.39, 4.36, 13.79], [4.18, 13.34, 11.56], [8.93, 4.01, 6.04], [8.01, 2.29, 8.84]], "Se": [[5.16, 1.73, 13.89], [11.94, 3.79, 11.77], [9.63, 5.81, 9.29], [7.92, 0.5, 12.06], [8.88, 0.53, 7.35], [12.9, 1.31, 3.49], [3.99, 1.46, 5.78], [14.47, 4.17, 1.66], [3.62, 5.61, 8.83], [1.96, 0.66, 2.78], [12.27, 12.8, 11.27], [2.87, 8.65, 10.88], [0.78, 2.92, 5.51], [4.6, 5.65, 5.19], [3.19, 8.56, 7.05], [4.24, 1.93, 9.22], [1.21, 0.35, 7.86], [14.03, 9.57, 4.52], [2.95, 12.92, 13.78], [7.93, 7.81, 6.36], [14.02, 9.99, 10.54], [4.78, 3.71, 2.39], [2.6, 12.35, 10.12], [8.15, 8.81, 9.76], [12.56, 13.68, 6.28], [7.43, 0.98, 4.26], [10.53, 10.86, 5.0], [0.14, 6.47, 11.46], [8.86, 11.72, 1.85], [12.98, 12.47, 2.61], [5.68, 11.36, 11.26], [13.22, 9.44, 14.22], [5.58, 11.25, 0.67]], "Te": [[10.15, 1.39, 1.38], [6.51, 3.87, 11.48], [6.95, 5.72, 0.79], [0.14, 3.95, 8.9], [8.42, 5.15, 3.25], [2.41, 12.34, 5.46], [2.35, 7.02, 2.63], [8.6, 3.74, 13.39], [1.82, 10.35, 1.78], [2.57, 1.59, 11.22], [6.74, 12.61, 9.3], [11.18, 7.01, 5.32], [10.74, 4.04, 2.4], [12.1, 8.08, 7.66], [13.05, 2.94, 6.86], [4.15, 10.83, 3.93], [6.59, 3.7, 7.14], [9.46, 9.74, 12.93], [11.21, 6.54, 0.06], [6.46, 11.89, 5.27], [0.38, 12.69, 13.2], [13.46, 5.57, 4.62], [0.24, 1.72, 13.61], [10.36, 12.92, 0.16], [2.98, 4.76, 13.47], [6.19, 6.58, 11.43], [5.87, 7.87, 2.42], [6.18, 0.08, 1.03]]}}, "density": {"method": "The volume that VASP's r²SCAN+rVV10 gave after the learned potential's quench.", "known_error": "It was about 4% under the measured density in 32 chalcogenide glasses and films.", "g_per_cm3": 4.83}, "thermal_conductivity": {"method": "Calculated by the harmonic theory of Allen and Feldman, in r²SCAN+rVV10 without spin, by our plane-wave PAW DFT code. That relaxed the cell's atoms again at its volume, to 0.003 eV/Å, and found its force constants by perturbation theory, at 300 eV and Γ. They were interpolated to 4×4×4 wavevectors, with the long-ranged forces of the Born charges. A mode's diffusivity sums its couplings to the others by the heat flux, and we gave that sum's delta function a Gaussian's standard deviation of 0.34 meV, which is four spacings of the lower half of the modes. The modes have Bose–Einstein statistics, and the structure is frozen at every temperature. Anharmonicity, the long free paths of sound waves, any electrons' heat and a film's interfaces are left out.", "known_error": "It usually reads low, and it failed its check on changes. For about 35 chalcogenide glasses and films at room temperature, it gave a median of about 0.75 of the measured value, and 0.6 to 1.15 for eight in ten. Most bulk selenides read about 0.7, as did Ge₂Sb₂Te₅, the best-measured film, while one laboratory's films and two Te-rich glasses mostly read high. It followed the changes among bulk Ge–Ga–Se glasses, but among like tellurides it did worse than assuming none. Other temperatures are unchecked, and many such glasses soften or crystallise below 600 K.", "at_300_k_w_per_m_k": 0.126, "along_x_y_and_z_at_300_k_w_per_m_k": [0.118, 0.136, 0.124], "by_temperature_w_per_m_k": {"100 K": 0.117, "150 K": 0.122, "200 K": 0.124, "250 K": 0.125, "300 K": 0.126, "400 K": 0.126, "500 K": 0.127, "600 K": 0.127}}, "dielectric_response": {"method": "Perturbation theory in r²SCAN+rVV10 by our DFT code, on one shifted k-point, with the ions' part from the harmonic modes at Γ. One soft mode can dominate that part in a cell.", "known_error": "These weren't checked against measurements, and defect levels in a quenched cell's gap can inflate them. In 99 chalcogenide cells the electronic constant was a median 6% above that of a method in VASP, and the static one 9%. In this cell, the program warned that the k-points may be too few for this response.", "electronic_dielectric_constant": 11.2, "static_dielectric_constant": 18.0, "mean_born_charges_e": {"As": 1.35, "Se": -1.28, "Te": -0.22}}, "run_times": ["r²SCAN+rVV10 relaxation, perturbation theory with a field and Allen–Feldman sums in our DFT code (97 atoms): 1,014 s on 16 vCPUs (AMD EPYC)."]}